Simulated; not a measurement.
{"formula": "PdCu4Zn", "space_group": "C2/m", "property": "orbital make-up of the electronic states", "method": {"name": "r²SCAN, with Löwdin's projections of the states", "program": "our DFT code", "known_error": "In our tests on 61 crystals, our DFT code and VASP agreed within 0.05 eV on a centre and 1 point on a share nine times in ten, but another choice of orbitals often changes a share by 10 to 60% of itself, and typically moves a centre by 0.1 eV, or by 0.3 for an early metal's d and 0.7 for a metal's p."}, "notes": ["Our DFT code projects the states on free atoms' orbitals, made orthogonal by Löwdin's method, and our own script averages over energy, so counts and shares are approximate.", "A shell's centre is the mean energy of the middle 80% of its filled states, over all its element's atoms, and its marks are the means around their 10% and 90% points. Its count includes its share of the bonds, so a formally empty shell has one too.", "In our tests against measurement (in arXiv:1505.05245 and arXiv:2007.11150), r²SCAN put the d states of Zn and Cd 1.6 to 3.2 eV too high.", "Energies are from the Fermi level, and states are counted down to −12 eV, or −17 for Zn 3d. A shell may have gaps between its marks, so its centre is a mean and needn't be a level. Weight in a distant band can pull a mark far out, and the centre too.", "Densities of states are of both spins, and are converged to about 5%, except beside narrow peaks and in dips. Those at the Fermi level are averaged over about 0.1 eV, so beside a steep edge they take in its tail."], "caution": "Some of these results are doubtful; see the notes after them.", "values": {"filled_shells": {"Pd 4d": {"electrons_per_atom": 9.5, "centre_eV": -3.31, "lower_mark_eV": -5.2, "upper_mark_eV": -1.4}, "Cu 3d": {"electrons_per_atom": 9.8, "centre_eV": -2.95, "lower_mark_eV": -4.4, "upper_mark_eV": -1.8}, "Zn 3d": {"electrons_per_atom": 10.0, "centre_eV": -7.62, "lower_mark_eV": -7.8, "upper_mark_eV": -6.9}}, "states_at_the_fermi_level_per_eV_per_atom": 0.25, "mean_states_per_eV_per_atom_in_ranges_from_the_fermi_level": {"−1.5 to 0 eV": 0.47, "−0.3 to 0 eV": 0.27, "0 to 0.3 eV": 0.26, "0 to 1.5 eV": 0.27}, "shares_at_the_fermi_level_percent": {"Cu 3d": 22, "Pd 4d": 12, "the rest": 65}, "states_at_the_fermi_level_per_eV_per_atom_of_its_element": {"Pd 4d": 0.18, "Cu 3d": 0.083, "Zn 3d": 0.006}}, "structure": {"cell": {"a": 8.203, "b": 3.704, "c": 5.155, "beta": 108.72}, "sites": [["Pd", "2a", 0, 0, 0], ["Cu", "4i", 0.3278, 0, 0.6617], ["Cu", "4i", 0.3333, 0, 0.1703], ["Zn", "2c", 0, 0, 0.5]], "relaxed_in": "r²SCAN", "starting_structure": "a calculated one from the Alexandria database"}, "ground_state": {"method": "r²SCAN", "program": "our DFT code", "energy_above_hull_meV_per_atom": 58, "magnetic_order": "none"}, "notes_on_the_results": {"notes": ["Within 1.5 eV of the Fermi level the density of states, per eV and atom and averaged over about 0.1 eV, is highest (1.38) at the lower end of that range. Within 1.5 eV of the Fermi level it is lowest (0.25) at +0.05 eV.", "The rest of the states lies in shells that aren't named, such as most elements' outer s, or in no orbital, as between the atoms. At the Fermi level it is so large that the named shells are a poor description. Most metals' empty p shells aren't projected on, so their neighbours' counts and shares take in part of that weight."]}, "run_times": {"this_property": ["Our DFT code, r²SCAN single point with density of states (6 atoms, 847 k-points, 5,600-point k-mesh for the density of states): 39 s on 16 vCPUs (AMD EPYC)."]}}